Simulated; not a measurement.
{"formula": "Li2TaNbO6", "space_group": "R3", "property": "surface energy and band edges", "of": {"face": "(0 2 -2 1)", "terminations": ["TaO2, with LiO at 0.63 Å beneath it as cut", "LiO, with NbO2 at 0.63 Å beneath it as cut"]}, "method": {"name": "r²SCAN on a slab", "program": "dft"}, "notes": ["The slab's two sides differ, so its energy and stress are their means, and any pair of numbers is in the order of the terminations.", "The slab is bare and stoichiometric. A learned potential (PET-OMat) chose its cut.", "The values leave out spin–orbit coupling.", "The remaining notes are on the crystal's structure and ground state.", "In a wide-gap oxide of Ti, V, Nb, Ta, Mo or W, the gap in r²SCAN is typically 0 to 15% below the measured edge of absorption, by our tests."], "caution": "Some of these results are doubtful; see the notes after them.", "structure": {"cell": {"a": 5.136, "c": 13.84}, "sites": [["Li", "3a", 0, 0, 0], ["Li", "3a", 0, 0, 0.4965], ["Ta", "3a", 0, 0, 0.7152], ["Nb", "3a", 0, 0, 0.2159], ["O", "9b", 0.0456, 0.3437, 0.7814], ["O", "9b", 0.0466, 0.7029, 0.2817]], "relaxed_in": "r²SCAN", "starting_structure": "an ordered model of a disordered alloy, made by putting other elements into a structure from the Materials Project or the Crystallography Open Database and relaxing it with the learned potential PET-OMat", "slab": {"atoms": 80, "thickness_A": 17.6, "surface_cell": {"a": 5.14, "b": 9.69, "gamma": 105.4}}}, "values": {"mean_surface_energy_J_per_m2": null, "ionisation_energy_eV": null, "electron_affinity_eV": null}, "ground_state": {"method": "r²SCAN", "program": "dft", "energy_above_hull_meV_per_atom": 2, "magnetic_order": "none"}, "notes_on_the_results": {"notes": ["As cut, the slab has an electric field inside, from a polar cut or from charge that passes between its sides, and it wasn't relaxed. Another termination of this face needn't have one. Such a field tilts a slab's levels, and makes its energy depend on its thickness. So its figures are unreliable, and none is given as a value.", "The cut breaks 14.6 Li–O (2.03 to 2.27 Å), 6.3 Nb–O (1.89 to 2.11 Å) and 4.2 Ta–O (1.90 to 2.10 Å) bonds per nm², for the two new faces together."], "on_the_method": {"known_error": "None applies, since it gives no value."}}, "run_times": {"this_property": ["The learned potential PET-OMat, first guess at the structure, which DFT may not use (10 atoms): 8 s on 4 vCPUs (AMD EPYC).", "The learned potential PET-OMat, screening and relaxations of candidate slabs, 6 runs (at most 128 atoms): from 1.8 min (1 face) to 10 min (14 faces) on 16 vCPUs, summing to 22 min.", "r²SCAN single point, 21 runs: from 9 s (20 atoms, 88 k-points) to 7.5 min (160 atoms, 33 k-points, cell with vacuum) on 16 vCPUs (AMD EPYC), summing to 29 min.", "r²SCAN single point, 7 runs: from 5 s (10 atoms, 120 k-points) to 35 s (40 atoms, 6 k-points, cell with vacuum) on 4 vCPUs (AMD EPYC), summing to 79 s.", "r²SCAN relaxation in a fixed cell, 4 runs (cell with vacuum): from 35 s (40 atoms, 9 k-points, 9 steps) to 3.0 min (110 atoms, 8 k-points, 15 steps) on 16 vCPUs (AMD EPYC), summing to 5.0 min.", "r²SCAN single point with band energies, 2 runs (cell with vacuum): 52 s (60 atoms, 12 k-points, bands at 29 k-points) and 2.0 min (110 atoms, 8 k-points, bands at 22 k-points) on 16 vCPUs (AMD EPYC).", "r²SCAN single point with band energies (10 atoms, 4×4×4 k-mesh, bands at 1 k-point): 3 s on 4 vCPUs (AMD EPYC).", "HSE06 single point with band energies (10 atoms, 4×4×4 k-mesh, bands at 6 k-points): 14 s on 16 vCPUs (AMD EPYC).", "HSE06 single point, 2 runs (cell with vacuum): 6.4 min (40 atoms, 6 k-points) and 7.9 min (70 atoms, 3 k-points) on 16 vCPUs (AMD EPYC).", "Together these used 20 vCPU-hours.", "These runs were for 7 cuts of its faces together."]}}